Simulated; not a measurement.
{"formula": "TaIrCuGa", "space_group": "F-43m", "property": "Mössbauer parameters", "of": {"nucleus": "193Ir"}, "method": {"name": "r²SCAN", "program": "dft", "known_error": "In our tests its isomer shifts missed 7 measured ones by 0.12 mm/s on average, of a range of 2.5, but none was in an alloy."}, "notes": ["The parameters are for atoms at rest. They are calculated with harder PAW data than usual. Velocities are for the γ ray of 73 keV.", "The isomer shift is against Ir metal, from the density at the nucleus by a straight line that is fitted to the measured shifts of 7 sites. So few sites make the known error itself unsure, and five of them are complex ions, which we calculated in salts of our own choice.", "The values leave out spin–orbit coupling.", "The remaining notes are on the crystal's structure and ground state.", "In an intermetallic compound, boride, carbide or silicide of a transition metal, the gap in r²SCAN can be too wide as well as too narrow."], "values": {"sites": {"Ir": {"isomer_shift_mm_per_s": 1.06, "quadrupole_splitting_mm_per_s": 0}}}, "structure": {"cell": {"a": 6.154}, "sites": [["Ta", "4a", 0, 0, 0], ["Ir", "4c", 0.25, 0.25, 0.25], ["Cu", "4d", 0.75, 0.75, 0.75], ["Ga", "4b", 0.5, 0.5, 0.5]], "relaxed_in": "r²SCAN", "starting_structure": "a calculated one from the Open Quantum Materials Database"}, "ground_state": {"method": "r²SCAN", "program": "dft", "energy_above_hull_meV_per_atom": 78, "magnetic_order": "none"}, "notes_on_the_results": {"notes": ["By Löwdin's projections, Ir's d orbitals hold 7.98 electrons. These counts move charge from anions to cations, so they compare only between sites with like neighbours, and to about 0.03 electron."]}, "run_times": {"this_property": ["r²SCAN single point with electric field gradients (4 atoms, 9×9×9 k-mesh, 800 eV cutoff): 15 s on 4 vCPUs (AMD EPYC).", "r²SCAN single point (4 atoms, 9×9×9 k-mesh): 5 s on 4 vCPUs (AMD EPYC).", "Together these used 80 vCPU-seconds."]}}